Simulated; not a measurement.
{"formula": "LaIr2O6", "space_group": "P-31m", "property": "electric field gradients and quadrupole couplings", "method": {"name": "r²SCAN", "program": "dft", "known_error": "These runs use the DFT code's usual PAW data, as the ground state did."}, "notes": ["The gradients are for atoms at rest. Vzz is the tensor's principal value of largest size. A coupling is the size of eQVzz/h, for the isotope's tabulated quadrupole moment Q (Stone, IAEA, INDC(NDS)-0833, 2021).", "Spin–orbit coupling is left out, which can move the gradients at and beside Ir. In our tests it moved some heavy elements' by next to nothing, and Bi's in Bi₂Se₃ by over half.", "The gradients are those of the magnetic state, whose order, uneven filling of the orbitals or slight distortion can give a site a gradient or an asymmetry that the structure's symmetry forbids. Where it makes a site's atoms differ, the largest is given. An NQR line leaves out the hyperfine field of that order, which would split it.", "The gradient at Ir depends on how its open d shell is filled, which spin–orbit coupling, left out here, can change. In our tests on four salts of Fe with nearly degenerate d orbitals, the splittings were mostly 1.6 to 3 times too large.", "The remaining notes are on the crystal's structure and ground state.", "The ground state's two gaps alone don't show whether spin–orbit coupling has inverted the bands.", "With spin–orbit coupling a gap in r²SCAN is usually too narrow, unless the bands are inverted, so it needn't be nearer the real one than the gap without.", "The magnetic orders were compared without spin–orbit coupling, which is strong on Ir, and can change which is lowest.", "r²SCAN can choose the wrong magnetic order, or give one to a crystal that really has none."], "caution": "Some of these results are doubtful; see the notes after them.", "structure": {"cell": {"a": 5.264, "c": 5.112}, "sites": [["La", "1a", 0, 0, 0], ["Ir", "2d", "1/3", "2/3", 0.5], ["O", "6k", 0.3663, 0, 0.2927]], "relaxed_in": "r²SCAN", "starting_structure": "a calculated one from the Alexandria database"}, "values": {"sites": {"La": {"Vzz_1e21_V_per_m2": -7.05, "asymmetry": 0.0, "isotope": "139La", "quadrupole_coupling_size_MHz": 35.1, "highest_NQR_line_MHz": 7.52}, "Ir": {"Vzz_1e21_V_per_m2": 5.35, "asymmetry": 0.0, "Vzz_axis": "along c", "isotope": "191Ir", "quadrupole_coupling_size_MHz": 106, "highest_NQR_line_MHz": 52.8}, "O": {"Vzz_1e21_V_per_m2": -6.26, "asymmetry": 0.89, "isotope": "17O", "quadrupole_coupling_size_MHz": 3.87, "highest_NQR_line_MHz": 1.04}}}, "ground_state": {"method": "r²SCAN", "program": "dft", "energy_above_hull_meV_per_atom": 56, "magnetic_order": "antiferromagnetic"}, "notes_on_the_results": {"notes": ["By Löwdin's projections in the DFT code, Ir's d orbitals hold 6.91 electrons, and dxy + dx²−y² − (dxz + dyz)/2 − dz² is −0.07, with z along the axis of Vzz. These counts move charge from anions to cations, so they compare only between sites with like neighbours, and to about 0.03 electron. A positive imbalance makes Vzz more positive, but uneven p orbitals, which aren't counted, often outweigh it.", "The gradient at Ir is less sure than the known error says.", "Where the asymmetry is near 1, Vzz's sign and axis say little.", "The remaining notes are on the crystal's structure and ground state.", "Without a U, the gap in r²SCAN of a compound with moments on an open d shell can be several times too narrow."]}, "run_times": {"this_property": ["r²SCAN single point with electric field gradients (18 atoms, 500 k-points, spin-polarised): 2.2 min on 4 vCPUs (Intel Xeon).", "r²SCAN single point (18 atoms, 500 k-points, spin-polarised): 26 s on 16 vCPUs (AMD EPYC).", "Together these used 16 vCPU-minutes."]}}